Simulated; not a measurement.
{"formula": "Ca2Ir2ZnSn3", "space_group": "Cm", "property": "electric field gradients and quadrupole couplings", "method": {"name": "r²SCAN", "program": "dft", "known_error": "These runs use's own PAW data, which differ from the ground state's."}, "notes": ["The gradients are for atoms at rest. Vzz is the tensor's principal value of largest size. A coupling is the size of eQVzz/h, for the isotope's tabulated quadrupole moment Q (Stone, IAEA, INDC(NDS)-0833, 2021). A site's number counts its element's sites in the structure's order.", "Spin–orbit coupling is left out, which can move the gradients at and beside Ir and Sn. In our tests it moved some heavy elements' by next to nothing, and Bi's in Bi₂Se₃ by over half."], "caution": "Some of these results are doubtful; see the notes after them.", "values": {"sites": {"Ca1": {"Vzz_1e21_V_per_m2": -3.76, "asymmetry": 0.8, "isotope": "43Ca", "quadrupole_coupling_size_MHz": 3.71, "highest_NQR_line_MHz": 0.74}, "Ca2": {"Vzz_1e21_V_per_m2": 3.51, "asymmetry": 0.99, "isotope": "43Ca", "quadrupole_coupling_size_MHz": 3.47, "highest_NQR_line_MHz": 0.665}, "Ir1": {"Vzz_1e21_V_per_m2": 7.77, "asymmetry": 0.61, "Vzz_axis": "at 74° to its shortest bond (to Sn)", "isotope": "191Ir", "quadrupole_coupling_size_MHz": 153, "highest_NQR_line_MHz": 81.4}, "Ir2": {"Vzz_1e21_V_per_m2": -9.18, "asymmetry": 0.46, "Vzz_axis": "along b", "isotope": "191Ir", "quadrupole_coupling_size_MHz": 181, "highest_NQR_line_MHz": 93.8}, "Zn": {"Vzz_1e21_V_per_m2": 6.19, "asymmetry": 0.16, "isotope": "67Zn", "quadrupole_coupling_size_MHz": 18.3, "highest_NQR_line_MHz": 5.45}, "Sn1": {"Vzz_1e21_V_per_m2": 10.4, "asymmetry": 0.32}, "Sn2": {"Vzz_1e21_V_per_m2": 14.6, "asymmetry": 0.35}, "Sn3": {"Vzz_1e21_V_per_m2": 17.1, "asymmetry": 0.04}}}, "structure": {"cell": {"a": 10.652, "b": 4.307, "c": 7.519, "beta": 89.86}, "sites": [["Ca", "2a", 0, 0, 0], ["Ca", "2a", 0.1336, 0, 0.5227], ["Ir", "2a", 0.2762, 0, 0.0076], ["Ir", "2a", 0.8503, 0, 0.5036], ["Zn", "2a", 0.7246, 0, 0.8088], ["Sn", "2a", 0.4134, 0, 0.7105], ["Sn", "2a", 0.4189, 0, 0.305], ["Sn", "2a", 0.7084, 0, 0.1999]], "relaxed_in": "r²SCAN", "starting_structure": "a calculated one from the Open Quantum Materials Database"}, "ground_state": {"method": "r²SCAN", "program": "dft", "energy_above_hull_meV_per_atom": 15, "magnetic_order": "none"}, "notes_on_the_results": {"notes": ["By Löwdin's projections in the DFT code, Ir1's d orbitals hold 8.35 electrons, and dxy + dx²−y² − (dxz + dyz)/2 − dz² is −0.05, with z along the axis of Vzz; Ir2's d orbitals hold 8.29 electrons, and dxy + dx²−y² − (dxz + dyz)/2 − dz² is +0.04, with z along the axis of Vzz. These counts move charge from anions to cations, so they compare only between sites with like neighbours, and to about 0.03 electron. A positive imbalance makes Vzz more positive, but uneven p orbitals, which aren't counted, often outweigh it.", "The gradient at Ir1 and Ir2 is less sure than the known error says.", "At Ca1, Ca2, Zn, Sn1, Sn2 and Sn3, a coarser mesh of k-points may change the gradient by up to a quarter, or by 0.04 × 10²¹ V/m² where it is small.", "Where the asymmetry is near 1, Vzz's sign and axis say little."]}, "run_times": {"this_property": ["r²SCAN single point with electric field gradients (8 atoms, 2,240 k-points): 82 s on 16 vCPUs (Intel Xeon).", "r²SCAN single point with electric field gradients on a coarser k-mesh as a check (8 atoms, 1,080 k-points): 2.2 min on 4 vCPUs (Intel Xeon).", "r²SCAN single point (8 atoms, 540 k-points): 18 s on 16 vCPUs (AMD EPYC).", "Together these used 36 vCPU-minutes."]}}